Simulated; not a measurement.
{"subject": "Diffusion of one W adatom on Mo(211)", "series": ["Adatoms on Mo(211), in which the adatom changes", "W adatoms on metals' bcc (211) faces, in which the substrate's metal changes"], "substrate": "The cell has Mo₈₄ and one adatom, in 10.89 × 13.34 Å at 90°, and is 23.2 Å high. It was cut from the bcc crystal (a = 3.143 Å in r²SCAN+rVV10), with close-packed rows along x, and its lowest 36 atoms are held. The clean slab was relaxed in each semilocal method, also from one random shake, which found nothing lower by over 0.02 eV. No other reconstruction was tried, whatever the real face does.", "method": {"r²SCAN+rVV10": "Plane-wave PAW in the DFT code, with a cutoff of 450 eV (the middle of a smooth one), 3 × 3 k-points centred on Γ, Gaussian smearing of 0.15 eV extrapolated to zero, and a dipole correction. Spin is collinear, with a free moment. Each site and saddle is converged to 0.03 eV/Å on DFT's own forces, and each saddle's DFT curvature along its path is negative or nearly zero, unless a doubt says otherwise. Forces had an SCF tolerance of 1e-6 eV an atom, which is looser than the default. Each energy had the default, and the program's search for lower electronic states. In a magnetic slab that search keeps the order of the slab's moments.", "PBEsol": "Converged in the same way at its own lattice constant (-0.4%), with a cutoff of 420 eV. Its points began at r²SCAN+rVV10's, and it had no search of its own for other sites or paths.", "RPBE": "Converged in the same way at its own lattice constant (+1.0%), with a cutoff of 420 eV. Its points began at r²SCAN+rVV10's, and it had no search of its own for other sites or paths.", "search": "The learned potential PET-MAD-S v1.6.0 and then PET-OMAD-S v1.0.0, corrected to this case's 35 r²SCAN+rVV10 points, proposed the structures. From 9 unlike places it found 1 site and traced 2 paths between sites, and 4 exchanges with one surface atom, of which DFT followed the lowest if it came within about 0.6 eV of the hops. Every energy here is DFT's, but which sites a saddle joins, and the stability of each point in other directions, rest on that corrected potential.", "left_out": "The energies have no zero-point or thermal part, and no spin–orbit coupling. The cell is neutral, and the surface has no defects but those named."}, "known_errors": ["Against 87 measured barriers on flat faces, mostly of metals, r²SCAN+rVV10's median error is 26% (0.08 eV), more often too high than too low, which misses our mark of 20%. Between cases that share an adatom or a substrate and differ by over 0.1 eV, it has the right order in 169 of 186 pairs, with a mean error of 47% of the mean difference. The measurements have errors too, and those of different laboratories sometimes differ severalfold. On the 67 that all three have, the median errors are 25% in r²SCAN+rVV10, 26% in PBEsol and 19% in RPBE.", "Against 26 measured adsorption energies of metal atoms, nearly all on metals, r²SCAN+rVV10's median error is 26% (0.53 eV; always guessing the measured median gives 15%), and it binds too strongly in 21. That misses our mark of 10%.", "A harder search from other starts, begun on another potential, was made for 24 random cases of this sort. It changed none of 31 barriers by over 0.03 eV, and 2 more had a value in only one of the searches. Rearranged structures are only met by chance, and it met one over 0.1 eV below the usual search's lowest in 1 of those cases. In one its lowest site was 1.6 eV (20%) higher.", "In 15 random cases on flat metals, two more layers with a finer k-mesh and more vacuum changed barriers by a mean of 0.01 eV (2% of their mean size) and at most 0.03 eV, and adsorption energies by a mean of 0.04 eV (1% or less of their mean size) and at most 0.14 eV. In 1 case the larger cell gave no barrier. In one more the two cells' lowest sites were unlike structures, 2.8 eV apart.", "In 11 random cases on flat metals, a wider cell changed barriers by a mean of 0.01 eV (3% of their mean size) and at most 0.07 eV, and adsorption energies by a mean of 0.04 eV (1% of their mean size) and at most 0.11 eV. In one more the two cells' lowest sites were unlike structures, 1.1 eV apart."], "meanings": "An adsorption energy is from the clean slab and the free atom, and is negative where the atom binds. A barrier for hopping is the highest saddle on the lowest route that was found from the adatom's lowest site to a copy of it, less that site's energy. A structure counts as rearranged, and not as a site, if an atom of the slab has left its place, or if the adatom lies over 2 Å below where it would touch the slab from above (by covalent radii). In an exchange the adatom takes a surface atom's place, and that atom becomes the adatom. Its barrier also counts from the lowest site.", "doubts": ["Some of these results are doubtful; see the notes after them."], "energies_eV": {"barrier for hopping, in the easiest direction": {"r²SCAN+rVV10": 0.651, "PBEsol": 0.664, "RPBE": 0.638}, "barrier for hopping, in any other direction": {"r²SCAN+rVV10": 2.727, "PBEsol": 2.745, "RPBE": 2.451}, "barrier for exchange with a surface atom": {"r²SCAN+rVV10": 1.263, "PBEsol": 1.215, "RPBE": 1.115}, "adsorption energy": {"r²SCAN+rVV10": -6.768, "PBEsol": -7.714, "RPBE": -6.305}, "adsorption energy in the rearranged structure": {"r²SCAN+rVV10": -7.213}}, "agreement_between_methods": ["The barrier for hopping spans 0.026 eV among these 3 methods, or 4% of their mean size.", "The adsorption energy spans 1.409 eV among these 3 methods, or 20% of their mean size.", "Of the easiest hop and exchange, the easiest hop is lower in r²SCAN+rVV10, PBEsol and RPBE.", "They agree on the sign of each energy that more than one of them gives."], "rates_per_second": {"about": "At 25, 100, 250 and 400 °C, for crossing one copy of that saddle from the site that its barrier counts from, by transition-state theory with no tunnelling or recrossing. Every method takes r²SCAN+rVV10's prefactors, which treat the adatom alone, on a held slab, as a quantum harmonic oscillator. The prefactors haven't been checked against measurements, and an error of 0.1 eV in a barrier changes a rate 49-fold at 25 °C and 5.6-fold at 400 °C.", "hopping, in the easiest direction": {"prefactor": "2.0e12, 2.0e12, 2.0e12, 2.0e12 (from vibrations of 1.9, 2.5 and 5.0 THz at the site, and 2.3 and 5.1 THz across the saddle)", "r²SCAN+rVV10": "2.0e1, 3.2e3, 1.1e6, 2.7e7", "PBEsol": "1.2e1, 2.1e3, 8.0e5, 2.1e7", "RPBE": "3.3e1, 4.8e3, 1.4e6, 3.3e7", "fastest_over_slowest": "2.8, 2.2, 1.8, 1.6"}, "hopping, in any other direction": {"prefactor": "1.6e12, 1.6e12, 1.6e12, 1.6e12 (from vibrations of 1.9, 2.5 and 5.0 THz at the site, and 3.0 and 4.9 THz across the saddle)", "r²SCAN+rVV10": "1.3e-34, 2.3e-25, 8.4e-15, 6.0e-9", "PBEsol": "6.3e-35, 1.3e-25, 5.7e-15, 4.4e-9", "RPBE": "5.8e-30, 1.2e-21, 3.8e-12, 7.0e-7", "fastest_over_slowest": "9.3e4, 9.3e3, 6.8e2, 1.6e2"}, "exchange with a surface atom": {"prefactor": "2.0e12, 2.0e12, 2.0e12, 2.0e12 (assumed to be that for hopping in the easiest direction, so these rates may be tenfold off or more)", "r²SCAN+rVV10": "8.9e-10, 1.7e-5, 1.4e0, 7.0e2", "PBEsol": "5.8e-9, 7.7e-5, 3.9e0, 1.6e3", "RPBE": "2.8e-7, 1.7e-3, 3.6e1, 8.9e3", "fastest_over_slowest": "3.2e2, 1.0e2, 27, 13"}}, "routes_in_r²SCAN+rVV10": {"barrier for hopping, in the easiest direction": "The route runs along the close-packed rows. On the corrected potential the route has 1 move, of 2.7 Å, and advances by (2.7, 0.0) Å.", "barrier for hopping, in any other direction": "The route runs across the close-packed rows. On the corrected potential the route has 1 move, of 4.5 Å, and advances by (0.0, -4.5) Å.", "barrier for exchange with a surface atom": "On the corrected potential the Mo atom that is pushed out ends 5.2 Å from where the adatom was, across the close-packed rows."}, "sites_and_saddles_in_r²SCAN+rVV10": {"lowest site": {"nearest_neighbours_A": "1 Mo at 2.39, 2 Mo at 2.61", "height_over_the_clean_slab's_outermost_atom_A": 1.08, "most_displaced_atom_of_the_slab": "Mo, by 0.09 Å", "adatom's_Bader_charge_e": -0.29, "adatom's_Hirshfeld_moment_muB": 0.01, "cell's_moment_muB": 0.14, "change_in_the_work_function_eV": -0.03, "atoms_around_the_adatom_A": "W 0.00 0.00 0.00; Mo 0.79 0.00 -2.25; Mo -1.01 -2.18 -1.03; Mo -1.01 2.18 -1.03; Mo -1.99 0.00 -2.13; Mo 1.69 -2.20 -1.04; Mo 1.69 2.20 -1.04; Mo -0.19 -2.23 -3.45; Mo -0.19 2.23 -3.45; Mo 3.50 0.00 -2.17"}, "saddle of the hop in the easiest direction": {"energy_over_the_lowest_site_eV": 0.651, "nearest_neighbours_A": "1 Mo at 2.35, 1 Mo at 2.57, 1 Mo at 2.58", "height_over_the_clean_slab's_outermost_atom_A": 1.02, "most_displaced_atom_of_the_slab": "Mo, by 0.22 Å", "adatom's_Bader_charge_e": -0.27, "adatom's_Hirshfeld_moment_muB": 0.04, "cell's_moment_muB": 0.44, "change_in_the_work_function_eV": 0.04, "adatom's_rough_share_of_the_motion_along_the_path": 0.92, "atoms_around_the_adatom_A": "W 0.00 0.00 0.00; Mo -0.27 0.01 -2.33; Mo 0.71 -2.28 -0.95; Mo 0.71 2.29 -0.95; Mo -1.99 -2.18 -1.00; Mo -1.99 2.19 -1.00; Mo 2.45 0.01 -2.03; Mo -2.97 0.01 -2.07; Mo 3.38 -2.23 -0.98; Mo 3.38 2.24 -0.98"}, "saddle of the hop in another direction": {"energy_over_the_lowest_site_eV": 2.727, "nearest_neighbours_A": "1 Mo at 2.29, 1 Mo at 2.32", "height_over_the_clean_slab's_outermost_atom_A": 1.8, "most_displaced_atom_of_the_slab": "Mo, by 0.12 Å", "adatom's_Bader_charge_e": -0.17, "adatom's_Hirshfeld_moment_muB": 0.25, "cell's_moment_muB": 0.9, "change_in_the_work_function_eV": -0.13, "adatom's_rough_share_of_the_motion_along_the_path": 0.96, "atoms_around_the_adatom_A": "W 0.00 0.00 0.00; Mo 1.42 0.00 -1.79; Mo -1.52 0.00 -1.75; Mo 0.33 2.23 -2.85; Mo 0.33 -2.23 -2.85; Mo -0.55 0.00 -4.16"}, "saddle of the exchange": {"energy_over_the_lowest_site_eV": 1.263, "nearest_neighbours_A": "1 Mo at 2.31, 1 Mo at 2.46, 1 Mo at 2.70", "height_over_the_clean_slab's_outermost_atom_A": 0.71, "most_displaced_atom_of_the_slab": "Mo, by 1.39 Å, with its neighbours 1 W at 2.31, 1 Mo at 2.46 Å", "adatom's_Bader_charge_e": -0.2, "adatom's_Hirshfeld_moment_muB": -0.01, "cell's_moment_muB": 0.13, "change_in_the_work_function_eV": -0.11, "adatom's_rough_share_of_the_motion_along_the_path": 0.5, "atoms_around_the_adatom_A": "W 0.00 0.00 0.00; Mo -0.04 -2.31 0.05; Mo -1.16 1.11 -1.87; Mo 1.69 1.06 -1.82; Mo 2.53 -1.16 -0.71; Mo -2.65 -1.16 -0.75; Mo 0.62 -1.16 -2.95; Mo -0.14 3.25 -0.71; Mo -2.04 -1.17 -3.12; Mo -1.14 -3.43 -1.84; Mo 1.68 -3.39 -1.82"}, "end of the exchange": {"nearest_neighbours_A": "1 Mo at 2.55, 1 Mo at 2.65, 1 Mo at 2.67, 1 Mo at 2.68, 1 Mo at 2.71, 1 Mo at 2.93, 1 Mo at 3.04, 1 Mo at 3.05", "height_over_the_clean_slab's_outermost_atom_A": 0.02, "most_displaced_atom_of_the_slab": "Mo, by 2.96 Å, with its neighbours 1 Mo at 2.38, 1 Mo at 2.59, 1 Mo at 2.67, 1 W at 2.93 Å", "place": "in the place of the atom that it pushed out", "adatom's_Bader_charge_e": -0.16, "adatom's_Hirshfeld_moment_muB": 0.03, "cell's_moment_muB": 0.46, "change_in_the_work_function_eV": -0.05, "atoms_around_the_adatom_A": "W 0.00 0.00 0.00; Mo 0.84 0.03 -2.41; Mo -0.91 -2.19 -1.18; Mo -0.94 2.25 -1.10; Mo 2.68 0.04 0.00; Mo -2.71 -0.01 0.02; Mo -1.68 -2.14 1.07; Mo 1.79 -2.19 -1.10; Mo -1.90 0.04 -2.39; Mo 1.77 2.25 -1.10"}, "rearranged structure": {"energy_over_the_lowest_site_eV": -0.445, "nearest_neighbours_A": "1 Mo at 2.55, 1 Mo at 2.60, 1 Mo at 2.63, 2 Mo at 2.70, 1 Mo at 2.72, 1 Mo at 3.05, 1 Mo at 3.06", "height_over_the_clean_slab's_outermost_atom_A": 0.03, "most_displaced_atom_of_the_slab": "Mo, by 2.65 Å, with its neighbours 1 Mo at 2.39, 1 W at 2.60, 1 Mo at 2.62 Å", "adatom's_Bader_charge_e": -0.24, "adatom's_Hirshfeld_moment_muB": 0.0, "cell's_moment_muB": 0.19, "change_in_the_work_function_eV": -0.07, "atoms_around_the_adatom_A": "W 0.00 0.00 0.00; Mo 0.83 0.05 -2.41; Mo 0.97 -2.16 1.08; Mo -0.98 -2.18 -1.10; Mo 2.70 0.03 0.01; Mo -2.70 0.06 -0.01; Mo -0.95 2.29 -1.11; Mo -1.90 0.06 -2.38; Mo 1.81 -2.17 -1.16; Mo 1.78 2.26 -1.10"}}, "clean_surface": {"work_function_eV": {"r²SCAN+rVV10": 4.17, "PBEsol": 4.17, "RPBE": 3.91}, "top_layer's_d_band_centre_from_the_Fermi_level_eV": {"r²SCAN+rVV10": {"Mo": -0.21}}, "largest_Hirshfeld_moment_of_an_atom_muB": {"r²SCAN+rVV10": 0.22, "PBEsol": 0.0, "RPBE": 0.0}}, "free_atom": {"moment_muB": {"r²SCAN+rVV10": 6.0, "PBEsol": 6.0, "RPBE": 6.0}, "note": "Each is that method's lowest state, while the real atom has 4 unpaired electrons (by ASE's table)."}, "notes_on_the_results": {"doubts": ["The search met a structure in which the atom has gone beneath the surface, or displaced or reacted with its atoms, and which is 0.45 eV lower in r²SCAN+rVV10. So any barriers are those of a metastable adatom, and the barrier to that structure, which wasn't calculated, may be lower.", "For the saddle of the exchange, the program warned in r²SCAN+rVV10 that it couldn't confirm the electronic state as the lowest.", "The clean slab is magnetic in r²SCAN+rVV10 (up to 0.22 μB on an atom), but not in PBEsol and RPBE. That magnetism may be an error of the functional, which its values then carry."]}, "run_times": ["r²SCAN+rVV10 relaxation of a bulk metal in the DFT code (1 atoms): 9 s on 8 vCPUs (AMD EPYC).", "r²SCAN+rVV10 relaxation of a clean slab (84 atoms): 2,131 s on 16 vCPUs (AMD EPYC).", "search for sites and paths on the learned potential PET-MAD-S v1.6.0 (85 atoms): 260 s on 8 vCPUs (Intel Xeon).", "r²SCAN+rVV10 single points that steer the search in the DFT code, 5 runs (85 atoms): 1,738 to 2,656 s each on 16 vCPUs (AMD EPYC, Intel Xeon).", "search for sites and paths on the learned potential PET-OMAD-S v1.0.0, corrected to the DFT points so far, 6 runs (85 atoms): 140 to 460 s each on 8 vCPUs (AMD EPYC, Intel Xeon).", "r²SCAN+rVV10 points that settle a minimum, and its search for lower states, in the DFT code, 2 runs (85 atoms): 2,479 to 3,091 s each on 16 vCPUs (AMD EPYC, Intel Xeon).", "r²SCAN+rVV10 points that settle a saddle, and its search for lower states, in the DFT code, 4 runs (85 atoms): 99 to 313 s each on one H100.", "r²SCAN+rVV10 points that settle a minimum, and its search for lower states, in the DFT code (85 atoms): 97 s on one H100.", "r²SCAN+rVV10 single point of a clean slab, with the search for lower states, in the DFT code (84 atoms): 2,612 s on 16 vCPUs (AMD EPYC).", "r²SCAN+rVV10 states of a free atom in the DFT code (1 atoms): 31 s on 8 vCPUs (AMD EPYC).", "r²SCAN+rVV10 single points for the adatom's vibrations in the DFT code (85 atoms): 1,585 s on 16 vCPUs (Intel Xeon).", "r²SCAN+rVV10 single points for the adatom's vibrations in the DFT code, 2 runs (85 atoms): 65 to 115 s each on one H100.", "PBEsol relaxation of a bulk metal in the DFT code (1 atoms): 7 s on 8 vCPUs (AMD EPYC).", "PBEsol relaxation of a clean slab, 2 runs (84 atoms): 53 to 301 s each on 16 vCPUs (AMD EPYC).", "PBEsol single point of a clean slab, with the search for lower states, in the DFT code (84 atoms): 290 s on 16 vCPUs (AMD EPYC).", "PBEsol states of a free atom in the DFT code (1 atoms): 13 s on 8 vCPUs (AMD EPYC).", "PBEsol points that settle a minimum, and its search for lower states, in the DFT code (85 atoms): 1,310 s on 16 vCPUs (Intel Xeon).", "PBEsol points that settle a saddle, and its search for lower states, in the DFT code, 3 runs (85 atoms): 38 to 68 s each on one H100.", "RPBE relaxation of a bulk metal in the DFT code (1 atoms): 7 s on 8 vCPUs (AMD EPYC).", "RPBE relaxation of a clean slab, 2 runs (84 atoms): 43 to 375 s each on 16 vCPUs (AMD EPYC).", "RPBE single point of a clean slab, with the search for lower states, in the DFT code (84 atoms): 322 s on 16 vCPUs (AMD EPYC).", "RPBE states of a free atom in the DFT code (1 atoms): 13 s on 8 vCPUs (AMD EPYC).", "RPBE points that settle a minimum, and its search for lower states, in the DFT code (85 atoms): 1,016 s on 16 vCPUs (Intel Xeon).", "RPBE points that settle a saddle, and its search for lower states, in the DFT code, 3 runs (85 atoms): 43 to 78 s each on one H100."]}